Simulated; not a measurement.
{"material": "amorphous Si₇₈Ca₂₂ oxynitride with 65% N", "family": "silicate glasses and oxynitrides", "design": {"base": "Si", "second": "Ca", "second_percent": 22, "third": null, "third_percent": 0, "fourth": null, "fourth_percent": 0, "nitrogen": 65}, "nominal_atomic_percent": {"Ca": 9.39, "N": 37.26, "O": 20.06, "Si": 33.29}, "method": "One cell of this glass, which learned potentials quenched from the melt and DFT then relaxed. One cell's values scatter about the glass's. Springs kept the hot anions from pairing. So fast a quench leaves more disorder than a real glass has, and the composition may really crystallise or unmix. VASP then calculated the cells in r²SCAN+rVV10 at one k-point, without spin. A cell counts as relaxed if no force is over 0.15 eV/Å. A learned potential proposes how the ions follow a strain or a field, and directions in which it slides are pinned. That can leave one cell's modulus a fifth too high. The moduli are Voigt's averages, an upper bound. Neighbours are counted within 1.32 times the cation's usual distance to its three nearest anions, and their means are over the cations. The mean bond length averages each kind of bond's median. The formation energy is from the elements' crystals and molecules, whose runs had their own cutoff and k-meshes, with no correction. The electrons' responses are plain r²SCAN's. The spectrum is of independent electrons on a finer mesh, with the empty bands raised by HSE06's shift. Tauc's line is fitted where α is 30,000 to 200,000 per cm, and no gap is given where it ends well below the cells' lowest transitions. The index is at 633 nm, from ε∞ in a finite field, with that spectrum's dispersion.", "check_against_measurements": {"summary": "Against measurements on dense films and bulk glasses of oxides and oxynitrides, this method's mean error, and its root-mean-square error in a change, were: density 1% low and 5% (45 cases); Young's modulus 18% low and 21% (29 cases); index 1% high and 3% (34 cases); dielectric constant κ 3% low and 37% (76 cases); Tauc gap 13% low and 23% (31 cases, and 1 with no value). Over amorphous materials of all sorts, they were 1% high and 2% for 50 bond lengths, and 1% high and 13% for 53 coordination numbers. No formation energy or thermal conductivity was compared.", "properties": {"density": {"bar": "met", "least_change_taken_as_resolved": "12%"}, "Young's modulus": {"bar": "missed, with an error in a change of 21% (23% among films), against a bar of 11% and 64% for predicting no change", "least_change_taken_as_resolved": "26%"}, "refractive index": {"bar": "missed, with an error in a change of 4.1% among films, against a bar of 3.5% and 19% for predicting no change", "least_change_taken_as_resolved": "7%"}, "dielectric constant κ": {"bar": "missed, with an error in a change of 37% (45% among films), against a bar of 15% and 90% for predicting no change", "least_change_taken_as_resolved": "45%"}, "Tauc gap": {"bar": "missed, with an error in a change of 23%, against a bar of 9% and 39% for predicting no change", "least_change_taken_as_resolved": "26%"}, "mean bond length": {"bar": "missed, with an error in a change of 2.7% among films, against a bar of 2% and 22% for predicting no change", "least_change_taken_as_resolved": "4%"}, "mean coordination number": {"bar": "missed, with an error in a change of 13% (15% among films), against a bar of 10% and 69% for predicting no change", "least_change_taken_as_resolved": "17%"}}}, "atoms_in_the_cell": {"Ca": 10, "N": 38, "O": 21, "Si": 34}, "density_g_per_cm3": 2.802, "youngs_modulus_gpa": 122.825, "mean_coordination": 4.364, "mean_bond_length_angstrom": 1.946, "formation_energy_ev_per_atom": -1.799, "bulk_modulus_gpa": 86.627, "shear_modulus_gpa": 48.598, "failures": [], "structure_from_the_learned_potential": {"cubic_cell_side_angstrom": 10.987, "positions_angstrom": {"Ca": [[2.298, 0.265, 9.024], [8.138, 10.477, 2.249], [0.196, 2.387, 1.012], [2.099, 6.89, 4.989], [9.605, 4.553, 6.103], [10.373, 1.024, 5.815], [7.506, 6.421, 4.23], [6.287, 4.486, 8.196], [1.275, 8.168, 8.598], [5.754, 1.993, 10.793]], "N": [[7.833, 2.995, 6.666], [4.657, 4.387, 9.957], [7.532, 4.1, 4.149], [5.384, 10.868, 0.751], [1.378, 2.206, 2.906], [3.85, 8.53, 1.567], [9.166, 4.933, 10.658], [3.566, 0.672, 6.698], [4.911, 5.963, 1.308], [3.977, 5.735, 5.961], [1.144, 7.18, 2.136], [7.77, 8.966, 7.593], [6.236, 3.316, 1.768], [5.491, 10.266, 3.417], [1.756, 0.423, 4.97], [7.525, 1.458, 3.786], [4.177, 3.262, 7.496], [7.622, 5.848, 1.635], [6.692, 6.282, 6.827], [5.575, 1.999, 5.32], [7.939, 10.493, 10.725], [1.94, 3.997, 9.383], [6.261, 10.334, 5.709], [2.711, 3.107, 5.195], [2.595, 6.449, 10.846], [8.915, 8.185, 2.548], [0.904, 4.521, 0.87], [7.845, 2.741, 9.375], [6.136, 1.017, 7.907], [9.025, 3.167, 1.833], [10.11, 5.736, 2.515], [10.209, 9.478, 9.032], [6.626, 8.436, 0.977], [5.019, 7.227, 10.133], [10.328, 3.849, 8.324], [1.209, 1.961, 7.405], [10.088, 9.637, 6.141], [8.514, 0.382, 7.488]], "O": [[3.214, 9.142, 9.301], [9.017, 7.647, 10.859], [0.797, 10.55, 2.513], [4.697, 7.977, 7.448], [1.516, 4.918, 3.611], [1.71, 4.665, 6.961], [5.817, 9.534, 9.35], [3.725, 1.853, 9.76], [8.806, 6.556, 8.474], [3.586, 9.245, 5.126], [10.923, 3.201, 4.99], [9.003, 7.092, 5.941], [1.072, 0.594, 10.98], [10.933, 7.789, 4.282], [0.234, 6.346, 9.769], [3.21, 0.167, 2.49], [5.581, 7.714, 4.916], [1.835, 9.679, 7.117], [0.542, 7.208, 6.63], [1.49, 9.011, 0.299], [10.139, 9.952, 0.792]], "Si": [[5.216, 9.306, 4.823], [6.956, 10.503, 7.272], [0.976, 3.543, 7.989], [6.406, 9.892, 10.853], [2.275, 1.72, 6.109], [6.184, 4.925, 1.552], [5.167, 6.824, 6.356], [9.18, 3.695, 9.476], [2.309, 7.802, 1.01], [1.836, 0.651, 3.243], [3.24, 4.286, 6.355], [8.023, 7.52, 1.28], [6.145, 0.603, 4.448], [9.594, 6.398, 9.88], [0.74, 10.326, 0.892], [5.141, 7.631, 0.854], [0.811, 5.453, 2.217], [10.427, 7.435, 2.777], [1.33, 3.322, 4.146], [9.319, 9.667, 10.402], [7.63, 2.987, 2.78], [9.339, 9.837, 7.622], [9.09, 4.795, 1.459], [4.441, 10.244, 1.983], [1.393, 5.252, 10.459], [4.883, 1.707, 6.905], [4.202, 5.815, 10.643], [2.694, 10.33, 5.992], [7.704, 1.84, 7.915], [7.933, 7.313, 7.261], [7.105, 2.827, 5.163], [10.431, 8.06, 5.826], [4.606, 8.471, 9.017], [3.555, 3.339, 9.214]]}}, "structure_relaxed_by_dft": {"cubic_cell_side_angstrom": 10.964, "positions_angstrom": {"Ca": [[2.314, 0.235, 8.998], [8.061, 10.48, 2.187], [0.212, 2.379, 0.993], [2.076, 6.904, 4.993], [9.585, 4.573, 6.124], [10.327, 1.044, 5.814], [7.519, 6.419, 4.198], [6.261, 4.496, 8.209], [1.269, 8.111, 8.577], [5.738, 2.011, 10.785]], "N": [[7.786, 3.019, 6.675], [4.649, 4.351, 9.971], [7.517, 4.097, 4.147], [5.4, 10.869, 0.747], [1.333, 2.185, 2.912], [3.842, 8.548, 1.525], [9.126, 4.941, 10.643], [3.547, 0.643, 6.701], [4.901, 5.969, 1.316], [3.941, 5.721, 5.953], [1.147, 7.172, 2.141], [7.762, 8.956, 7.605], [6.242, 3.311, 1.765], [5.52, 10.231, 3.391], [1.751, 0.401, 4.959], [7.523, 1.46, 3.781], [4.16, 3.246, 7.492], [7.602, 5.852, 1.64], [6.675, 6.261, 6.803], [5.564, 1.97, 5.321], [7.927, 10.499, 10.658], [1.929, 3.96, 9.383], [6.261, 10.293, 5.698], [2.695, 3.077, 5.19], [2.588, 6.424, 10.823], [8.906, 8.209, 2.52], [0.871, 4.523, 0.881], [7.781, 2.758, 9.369], [6.118, 1.004, 7.894], [9.026, 3.167, 1.834], [10.075, 5.746, 2.54], [10.223, 9.471, 9.011], [6.62, 8.437, 0.941], [5.02, 7.189, 10.088], [10.285, 3.809, 8.321], [1.195, 1.931, 7.402], [10.085, 9.639, 6.139], [8.504, 0.4, 7.476]], "O": [[3.191, 9.089, 9.279], [9.011, 7.648, 10.822], [0.869, 10.467, 2.497], [4.697, 7.974, 7.402], [1.501, 4.904, 3.625], [1.686, 4.637, 6.959], [5.779, 9.52, 9.315], [3.725, 1.819, 9.733], [8.789, 6.522, 8.436], [3.6, 9.222, 5.065], [10.881, 3.202, 5.004], [8.961, 7.115, 5.914], [1.124, 0.592, 10.957], [10.917, 7.809, 4.279], [0.232, 6.315, 9.736], [3.254, 0.222, 2.51], [5.572, 7.666, 4.867], [1.861, 9.547, 7.047], [0.496, 7.145, 6.621], [1.44, 8.956, 0.263], [10.111, 10.007, 0.79]], "Si": [[5.236, 9.269, 4.791], [6.941, 10.481, 7.274], [0.959, 3.512, 7.991], [6.399, 9.894, 10.797], [2.255, 1.69, 6.104], [6.165, 4.919, 1.55], [5.152, 6.799, 6.324], [9.137, 3.688, 9.476], [2.302, 7.783, 0.999], [1.842, 0.644, 3.237], [3.215, 4.26, 6.347], [8.011, 7.52, 1.268], [6.156, 0.593, 4.443], [9.57, 6.386, 9.85], [0.753, 10.295, 0.877], [5.139, 7.629, 0.835], [0.797, 5.45, 2.233], [10.406, 7.447, 2.775], [1.309, 3.308, 4.147], [9.315, 9.677, 10.366], [7.631, 2.983, 2.784], [9.331, 9.836, 7.617], [9.079, 4.802, 1.465], [4.447, 10.242, 1.969], [1.388, 5.229, 10.444], [4.861, 1.688, 6.905], [4.194, 5.791, 10.636], [2.699, 10.28, 5.958], [7.673, 1.843, 7.911], [7.904, 7.306, 7.246], [7.076, 2.831, 5.164], [10.401, 8.056, 5.818], [4.591, 8.432, 8.984], [3.544, 3.314, 9.208]]}}, "run_times": ["melt and quench on the learned potential PET-MAD-S 1.6 (with VASP's single points, to correct its pressure), 6 runs (96 to 103 atoms): 5,459 to 11,321 s each on 4 vCPUs (AMD EPYC).", "r²SCAN+rVV10 relaxation in VASP, 6 runs (96 to 103 atoms): 210 to 509 s each on 16 vCPUs (AMD EPYC, Intel Xeon).", "r²SCAN response to a field in VASP, 4 runs (96 to 103 atoms): 628 to 2,612 s each on 16 vCPUs (AMD EPYC, Intel Xeon).", "r²SCAN+rVV10 force constants in VASP, 4 runs (96 to 103 atoms): 321 to 464 s each on 16 vCPUs (AMD EPYC, Intel Xeon).", "r²SCAN+rVV10 elastic constants in VASP, 6 runs (96 to 103 atoms): 476 to 1,169 s each on 16 vCPUs (AMD EPYC, Intel Xeon).", "HSE06 levels in VASP, 4 runs (96 to 103 atoms): 105 to 141 s each on 16 vCPUs (AMD EPYC, Intel Xeon).", "r²SCAN optical spectrum in VASP, 4 runs (96 to 103 atoms): 351 to 578 s each on 16 vCPUs (AMD EPYC, Intel Xeon)."]}